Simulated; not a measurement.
{"formula": "YMg2S3", "space_group": "P-3m1", "property": "plasma frequency and Fermi velocity", "method": {"name": "r²SCAN", "program": "The DFT code and BoltzTraP2 26.3.1", "known_error": "In our tests on 28 metals, its plasma frequencies missed the measured ones by 13% in the median and were mostly too high, most of all in the magnets Fe and FeSn, at 1.7 and 2.6 times the measured."}, "notes": ["BoltzTraP2 interpolated the bands from 552 irreducible k-points. The sums over the Fermi surface are at 300 K, without spin–orbit coupling. The plasma frequency is Drude's, unscreened. All electrons are taken to have one mean free path λ, which isn't calculated. Correlations that make electrons heavier are left out."], "values": {"plasma_frequency_eV": 3.41, "rms_fermi_velocity_1e5_m_per_s": 6.28, "resistivity_times_mean_free_path_1e-16_ohm_m2": 26.9, "lowest_plasma_frequency_eV": 1.2, "highest_plasma_frequency_eV": 4.09, "resistivity_times_mean_free_path_along_best_axis_1e-16_ohm_m2": 18.7, "resistivity_times_mean_free_path_along_worst_axis_1e-16_ohm_m2": 219}, "structure": {"cell": {"a": 3.723, "c": 9.428}, "sites": [["Y", "1a", 0, 0, 0], ["Mg", "2d", "1/3", "2/3", 0.3414], ["S", "1b", 0, 0, 0.5], ["S", "2d", "1/3", "2/3", 0.8143]], "relaxed_in": "r²SCAN", "starting_structure": "a calculated one from the Open Quantum Materials Database"}, "ground_state": {"method": "r²SCAN", "program": "dft", "energy_above_hull_meV_per_atom": 74, "magnetic_order": "none"}, "notes_on_the_results": {"notes": ["The plasma frequency is 4.09 eV in the ab plane and 1.20 along c, with a root mean square of 3.41. On their own k-mesh, these sums have 0.21 states per eV and atom at the Fermi level.", "The resistivity times λ is 18.7 × 10⁻¹⁶ Ω m² in the ab plane and 219 along c, with a harmonic mean of 26.9."]}, "run_times": {"this_property": ["r²SCAN single point with band energies, 2 runs (6 atoms, 540 k-points): 9 s (bands at 78 k-points) and 12 s (bands at 202 k-points) on 4 vCPUs (AMD EPYC).", "r²SCAN single point with band energies, 3 runs (6 atoms, 540 k-points): from 4 s (bands at 320 k-points) to 6 s (bands at 552 k-points) on 16 vCPUs (AMD EPYC), summing to 16 s.", "BoltzTraP2, band interpolation and Boltzmann transport, 3 runs (6 atoms, 2 bands): from 4 s (78 irreducible k-points) to 5 s (552 irreducible k-points) on 4 vCPUs (AMD EPYC), summing to 13 s.", "Together these used 6.5 vCPU-minutes."]}}